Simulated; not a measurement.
{"material": "amorphous SiO₂/largely crystalline HfO₂ with an oxide layer of 75% V and 25% Sn", "family": "dipole layers between amorphous silica and largely crystalline hafnia", "design": {"dopant": "Sn", "codopant": "V", "share": 75}, "added_cations_1e14_per_cm2": {"Sn": 1.81, "V": 5.44}, "method": "Learned potentials made this structure. NEP89 quenched the two films, and PET-MAD relaxed them, and then, with every mass set to 25 u, melted the middle of the stack at 5000 K, held it at 3200 K for 4.5 ps, cooled it to 1400 K in 9 ps and then to 100 K, and relaxed it. r²SCAN at 500 eV (PAW, Γ point, dipole correction) then relaxed it for up to 12 steps, towards 0.12 eV/Å. Atoms tagged 0 stayed where the potentials put them, and those tagged 2 moved as one body. The undoped stacks' and crystalline oxides' values were calculated beforehand in the DFT code, with the same PAW files. A threshold shift is the vacuum step of a blank, which is the same stack with a layer of HfO₂, less this stack's.", "check_against_measurements": "This method missed its check: for six elements, differences between mean shifts were 0.32 V off, where 0.25 was allowed and predicting no change gives 0.44. That supports a large change's direction, and not its size. The other quantities are unchecked. No measured shift was compared for Sn. No measured shift was compared for V.", "limits": "There is no silicon channel, gate metal or fixed charge, and the layer was put at the interface by hand. The potentials have no explicit long-range electrostatics. PET-MAD's energies favour large dipoles more than r²SCAN's do, so it probably exaggerates differences between layers. The slab's free faces can set its gap. The melt's height is fixed by an assumed volume for each oxide, which the added thickness mostly repeats.", "note": "This is one small glass. Its step scatters from glass to glass by 0.6 to 1.2 V, depending on the layer, so only the mean of many is a prediction. A state's shares are as the DFT code divides it among the atoms, and another division would give other shares.", "zero_of_the_shifts": "The blank only adds HfO₂ to HfO₂, which should shift nothing, yet its vacuum step lies 0.26 ± 0.05 V from that of the stack with no layer, for an unknown cause. So the zero of these shifts is unsure by about that much, and those from the blank were mostly more negative than the measured ones. This layer's mean shift is negative from the blank and positive from the stack with no layer, so the calculation doesn't show which way it moves a threshold.", "threshold_shift_of_all_cells_V": {"mean": -0.144, "standard_error": 0.078, "cells": 119, "mean_from_the_stack_with_no_layer": 0.134}, "r2SCAN": {"vacuum_step_hafnia_less_silica_eV": -1.424, "slab_gap_eV": 1.939, "highest_filled_state_shares": {"O": 0.95, "Si": 0.0, "Hf": 0.05, "Sn": 0.0, "V": 0.0}, "lowest_empty_state_shares": {"O": 0.25, "Si": 0.0, "Hf": 0.02, "Sn": 0.02, "V": 0.71}, "threshold_shift_V": 0.473, "largest_force_left_eV_per_angstrom": 0.111, "dopants": {"Sn": {"effective_coordination_number": 4.68, "oxygen_bond_angstrom": 2.008, "share_of_its_oxygens_on_Si": 0.1, "share_of_its_oxygens_on_Hf": 0.7}, "V": {"effective_coordination_number": 3.97, "oxygen_bond_angstrom": 1.733, "share_of_its_oxygens_on_Si": 0.0, "share_of_its_oxygens_on_Hf": 0.81}}, "Si_O_Si_bridges": 47, "oxygens_on_one_Si": 2, "O_O_bonds": 0}, "structure_from_the_learned_potentials": {"cell_angstrom": [10.5, 10.5, 30.0], "elements": "O O O O Si O O Si O O O Si O O Si O O Si O O O O O O O O O O Si O Si O Si O O Si O Si O O O O Si O Si O O Si O O Si Si Si O O Si O O O O O Si Si O Si Si O Si Si Si O O O O O O O O O O Hf Hf Hf Hf Hf O Hf O O Hf Hf O O O O O O O O Hf O O O Hf Hf O Hf O O Hf Hf O Hf O O Hf O O O O O O Hf O O Hf Hf Hf O O Hf Hf Hf O Hf O O O O O O O O O O O Sn O V V O O O O O O V O V V Sn V O O O O O O O O O", "tags": "010000101011000010001100101101100111011101101010101010001111111000110110212121212221211122121222221122121221111222212111122112112111222211111221111111111111111111111111111", "positions_angstrom": [[1.927, 1.31, 7.802], [7.868, 10.453, 15.911], [3.949, 4.829, 6.031], [0.362, 1.265, 5.681], [1.901, 1.433, 6.169], [4.692, 8.739, 5.547], [9.2, 2.158, 17.106], [2.369, 4.428, 6.161], [0.157, 5.067, 16.523], [0.579, 6.617, 7.605], [0.397, 6.559, 11.918], [5.363, 5.473, 12.849], [9.398, 4.539, 7.382], [5.057, 4.369, 8.232], [8.849, 8.543, 6.227], [2.846, 0.21, 5.655], [0.838, 9.179, 12.12], [0.757, 1.27, 8.919], [10.086, 7.746, 5.506], [2.122, 8.178, 6.026], [9.488, 0.578, 11.815], [8.844, 4.811, 11.469], [7.41, 8.107, 5.594], [7.438, 3.297, 8.607], [5.437, 2.64, 10.184], [5.612, 6.641, 6.841], [4.841, 7.867, 9.666], [2.498, 7.713, 10.742], [5.364, 5.053, 6.801], [3.084, 3.193, 11.2], [4.585, 2.742, 11.554], [6.166, 9.104, 7.665], [8.04, 3.655, 7.13], [1.436, 1.376, 12.164], [0.192, 5.152, 9.709], [8.972, 8.11, 9.446], [9.86, 1.13, 8.114], [0.541, 0.171, 11.558], [4.581, 1.22, 12.108], [0.859, 2.572, 9.867], [2.357, 2.89, 5.608], [8.356, 9.27, 10.411], [7.6, 5.754, 11.088], [6.804, 4.389, 6.32], [1.547, 2.773, 11.334], [1.598, 4.3, 7.617], [4.518, 9.056, 11.957], [5.981, 8.136, 6.357], [6.812, 10.468, 12.042], [1.528, 5.65, 5.406], [5.297, 10.406, 11.475], [9.491, 1.085, 6.527], [6.094, 3.806, 9.322], [8.904, 10.156, 6.075], [3.611, 9.394, 7.853], [0.962, 7.053, 6.088], [5.08, 5.563, 14.433], [0.039, 8.025, 9.824], [8.158, 6.83, 10.018], [0.907, 0.054, 9.965], [6.424, 5.026, 10.286], [8.328, 9.928, 11.924], [4.07, 7.727, 11.105], [8.875, 8.168, 7.801], [4.966, 9.235, 8.744], [0.256, 5.11, 8.12], [4.331, 6.384, 11.973], [10.414, 5.132, 11.31], [3.306, 9.262, 6.254], [0.956, 7.867, 11.145], [5.224, 10.41, 9.83], [8.444, 2.309, 6.307], [2.503, 6.755, 24.532], [2.39, 2.929, 20.501], [2.499, 1.506, 24.534], [8.719, 9.138, 13.308], [6.001, 9.195, 24.59], [9.528, 5.894, 21.036], [4.248, 1.545, 22.58], [7.561, 3.347, 18.97], [9.501, 5.384, 23.06], [4.251, 2.799, 24.164], [0.752, 8.047, 24.162], [7.889, 7.014, 20.428], [7.75, 8.048, 24.162], [8.26, 4.928, 16.454], [0.834, 6.832, 20.461], [0.585, 5.331, 18.929], [7.75, 1.548, 22.579], [0.751, 2.797, 24.163], [1.439, 6.597, 17.127], [2.502, 9.196, 24.594], [2.494, 0.456, 20.919], [0.752, 4.269, 22.774], [0.747, 1.547, 22.578], [2.501, 3.947, 24.592], [9.5, 6.752, 24.532], [7.748, 6.798, 22.577], [5.229, 7.022, 16.591], [3.892, 7.143, 20.409], [5.999, 6.754, 24.532], [9.501, 3.943, 24.585], [2.357, 5.52, 20.97], [2.503, 0.134, 23.065], [0.733, 1.658, 20.458], [6.001, 1.506, 24.534], [6.001, 5.384, 23.061], [5.818, 2.866, 20.569], [0.782, 8.022, 18.57], [5.992, 9.555, 19.397], [4.041, 1.637, 20.431], [7.75, 9.521, 22.774], [6.001, 0.134, 23.064], [9.502, 9.192, 24.585], [6.002, 3.946, 24.589], [7.885, 1.812, 20.436], [4.249, 6.796, 22.575], [0.971, 2.908, 18.183], [5.882, 8.017, 20.739], [9.46, 8.392, 20.281], [6.586, 5.378, 20.762], [4.251, 4.269, 22.775], [4.25, 8.046, 24.162], [0.158, 0.079, 15.58], [4.869, 9.827, 16.516], [7.751, 2.799, 24.163], [9.476, 4.128, 18.209], [9.346, 9.095, 15.211], [4.251, 9.519, 22.775], [2.704, 6.532, 18.796], [2.48, 4.4, 19.06], [7.181, 6.553, 17.235], [9.502, 0.134, 23.062], [0.755, 9.52, 22.776], [2.501, 5.384, 23.062], [7.75, 4.27, 22.773], [5.94, 4.875, 17.685], [8.394, 5.887, 18.761], [9.652, 2.93, 20.079], [9.466, 0.543, 20.942], [2.772, 4.999, 16.874], [9.501, 1.502, 24.535], [0.75, 6.795, 22.578], [9.306, 9.201, 17.535], [7.161, 8.06, 18.598], [0.754, 3.972, 12.039], [4.598, 4.859, 16.179], [7.609, 0.458, 18.82], [10.152, 9.251, 18.902], [7.742, 1.097, 17.12], [0.122, 7.458, 15.67], [3.856, 2.81, 18.445], [6.836, 6.115, 12.487], [4.331, 2.852, 15.937], [5.216, 3.878, 12.515], [9.511, 5.381, 14.0], [4.222, 8.401, 16.993], [4.424, 4.962, 19.69], [9.452, 5.922, 15.468], [6.038, 4.281, 19.565], [0.681, 1.316, 16.987], [4.214, 1.656, 17.188], [4.708, 0.608, 18.787], [4.318, 8.509, 18.768], [8.159, 7.381, 15.69], [6.055, 0.359, 20.957], [2.697, 8.042, 16.35], [6.274, 1.786, 16.921], [2.345, 8.138, 20.902], [2.7, 0.998, 16.812], [0.538, 0.332, 18.805]]}, "structure_after_r2SCAN": {"cell_angstrom": [10.5, 10.5, 30.0], "elements": "O O O O Si O O Si O O O Si O O Si O O Si O O O O O O O O O O Si O Si O Si O O Si O Si O O O O Si O Si O O Si O O Si Si Si O O Si O O O O O Si Si O Si Si O Si Si Si O O O O O O O O O O Hf Hf Hf Hf Hf O Hf O O Hf Hf O O O O O O O O Hf O O O Hf Hf O Hf O O Hf Hf O Hf O O Hf O O O O O O Hf O O Hf Hf Hf O O Hf Hf Hf O Hf O O O O O O O O O O O Sn O V V O O O O O O V O V V Sn V O O O O O O O O O", "tags": "010000101011000010001100101101100111011101101010101010001111111000110110212121212221211122121222221122121221111222212111122112112111222211111221111111111111111111111111111", "positions_angstrom": [[1.927, 1.31, 7.802], [7.337, 10.824, 15.619], [3.949, 4.829, 6.031], [0.362, 1.265, 5.681], [1.901, 1.433, 6.169], [4.692, 8.739, 5.547], [8.652, 2.562, 16.789], [2.369, 4.428, 6.161], [-0.395, 5.422, 16.282], [0.579, 6.617, 7.605], [0.415, 6.596, 11.905], [5.28, 5.556, 12.776], [9.398, 4.539, 7.382], [5.057, 4.369, 8.232], [8.849, 8.543, 6.227], [2.846, 0.21, 5.655], [0.738, 9.247, 12.156], [0.757, 1.27, 8.919], [10.086, 7.746, 5.506], [2.122, 8.178, 6.026], [9.45, 0.691, 11.682], [8.808, 4.882, 11.403], [7.41, 8.107, 5.594], [7.438, 3.297, 8.607], [5.405, 2.682, 10.202], [5.612, 6.641, 6.841], [4.83, 7.887, 9.672], [2.452, 7.884, 10.747], [5.364, 5.053, 6.801], [3.011, 3.279, 11.172], [4.505, 2.812, 11.536], [6.166, 9.104, 7.665], [8.04, 3.655, 7.13], [1.385, 1.437, 12.176], [0.204, 5.184, 9.706], [8.918, 8.188, 9.427], [9.86, 1.13, 8.114], [0.504, 0.231, 11.55], [4.447, 1.287, 12.08], [0.812, 2.586, 9.858], [2.357, 2.89, 5.608], [8.256, 9.434, 10.234], [7.554, 5.822, 11.062], [6.804, 4.389, 6.32], [1.484, 2.821, 11.323], [1.598, 4.3, 7.617], [4.538, 9.123, 11.944], [5.981, 8.136, 6.357], [6.747, 10.732, 11.871], [1.528, 5.65, 5.406], [5.216, 10.516, 11.42], [9.491, 1.085, 6.527], [6.095, 3.814, 9.317], [8.904, 10.156, 6.075], [3.611, 9.394, 7.853], [0.962, 7.053, 6.088], [5.0, 5.734, 14.351], [-0.035, 8.099, 9.865], [8.086, 6.952, 10.05], [0.948, 0.073, 9.98], [6.417, 5.058, 10.249], [8.223, 10.116, 11.719], [4.024, 7.818, 11.089], [8.875, 8.168, 7.801], [4.966, 9.235, 8.744], [0.256, 5.11, 8.12], [4.233, 6.44, 11.904], [10.385, 5.188, 11.293], [3.306, 9.262, 6.254], [0.906, 7.95, 11.165], [5.132, 10.459, 9.785], [8.444, 2.309, 6.307], [1.927, 7.172, 24.21], [1.829, 3.332, 20.209], [1.923, 1.923, 24.212], [8.494, 9.264, 13.076], [5.425, 9.613, 24.268], [8.949, 6.296, 20.712], [3.672, 1.963, 22.258], [6.984, 3.714, 18.692], [8.926, 5.801, 22.738], [3.675, 3.216, 23.842], [0.176, 8.465, 23.84], [7.316, 7.41, 20.101], [7.174, 8.466, 23.84], [7.688, 5.28, 16.146], [0.255, 7.232, 20.157], [0.043, 5.721, 18.65], [7.174, 1.965, 22.257], [0.175, 3.215, 23.841], [0.898, 6.971, 16.845], [1.926, 9.613, 24.272], [1.92, 0.861, 20.583], [0.177, 4.687, 22.452], [0.171, 1.964, 22.256], [1.926, 4.364, 24.27], [8.924, 7.17, 24.21], [7.172, 7.215, 22.255], [4.614, 7.327, 16.329], [3.317, 7.567, 20.1], [5.423, 7.172, 24.21], [8.925, 4.361, 24.263], [1.793, 5.944, 20.653], [1.928, 0.551, 22.743], [0.168, 2.067, 20.138], [5.425, 1.923, 24.212], [5.425, 5.802, 22.739], [5.229, 3.264, 20.283], [0.211, 8.407, 18.278], [5.433, 9.944, 19.054], [3.473, 2.028, 20.111], [7.175, 9.938, 22.452], [5.425, 0.552, 22.742], [8.926, 9.61, 24.263], [5.426, 4.363, 24.267], [7.299, 2.182, 20.118], [3.673, 7.213, 22.253], [0.418, 3.285, 17.916], [5.33, 8.447, 20.43], [8.893, 8.799, 19.999], [6.024, 5.791, 20.449], [3.675, 4.686, 22.453], [3.675, 8.464, 23.84], [-0.354, 0.433, 15.333], [4.353, 10.118, 16.183], [7.176, 3.216, 23.841], [8.916, 4.513, 17.939], [8.862, 9.424, 15.008], [3.675, 9.936, 22.453], [2.169, 6.938, 18.473], [1.932, 4.794, 18.775], [6.603, 6.912, 16.91], [8.927, 0.551, 22.74], [0.179, 9.938, 22.454], [1.926, 5.801, 22.74], [7.175, 4.688, 22.451], [5.398, 5.202, 17.427], [7.823, 6.269, 18.444], [9.086, 3.332, 19.771], [8.899, 0.943, 20.61], [2.22, 5.36, 16.573], [8.926, 1.919, 24.213], [0.174, 7.212, 22.256], [8.725, 9.552, 17.272], [6.578, 8.426, 18.266], [0.673, 4.002, 12.048], [4.061, 5.185, 15.948], [7.056, 0.843, 18.469], [9.591, 9.643, 18.626], [7.181, 1.505, 16.782], [-0.424, 7.807, 15.443], [3.3, 3.207, 18.146], [6.751, 6.187, 12.431], [3.724, 3.227, 15.629], [5.13, 3.953, 12.5], [9.118, 5.687, 13.781], [3.641, 8.748, 16.698], [3.86, 5.362, 19.401], [8.91, 6.258, 15.225], [5.477, 4.669, 19.276], [0.141, 1.723, 16.688], [3.654, 2.038, 16.892], [4.147, 1.004, 18.453], [3.738, 8.927, 18.471], [7.615, 7.738, 15.408], [5.503, 0.764, 20.62], [2.114, 8.433, 16.04], [5.685, 2.155, 16.589], [1.769, 8.553, 20.581], [2.149, 1.347, 16.534], [-0.027, 0.719, 18.482]]}, "run_times": ["melt and quench of 2 cells with the learned potential PET-MAD, 64 runs (171 atoms): 2,137 to 6,844 s each on 4 vCPUs (AMD EPYC, Intel Xeon).", "r²SCAN relaxation, 128 runs (171 atoms): 112 to 1,856 s each on 16 vCPUs (AMD EPYC, Intel Xeon).", "HSE06 single point, 4 runs (171 atoms): 634 to 1,281 s each on 16 vCPUs (AMD EPYC, Intel Xeon)."]}